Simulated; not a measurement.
{"property": "capture of carriers at a defect's level", "host": "monoclinic HfO₂", "formula": "HfO2", "space_group": "P2_1/c", "defect": "Ba on a site of Hf next to Ta on a site of Hf", "symbol": "Ba_Hf–Ta_Hf", "level": "(-1/-2)", "series": ["Capture at the levels of Ba_Hf–Ta_Hf in monoclinic HfO₂", "Capture at the (-1/-2) level of Ba_Hf in monoclinic HfO₂, alone and with a neighbouring defect", "Capture at the (-1/-2) level of Ta_Hf in monoclinic HfO₂, alone and with a neighbouring defect"], "method": "Every value is calculated by DFT, and not measured, in our plane-wave PAW DFT code. Each is under its method's name: the screened hybrid HSE06; DD-r²SCAN, which is r²SCAN with a share of 1/ε∞ = 0.22 of unscreened exact exchange; the middle-range hybrid HISS; or plain r²SCAN, whose gap is too narrow. The cell has 144 sites, on r²SCAN's lattice, with one mean-value k-point and smooth cutoffs centred on 510 eV (HSE06 and HISS) and 540 eV (DD-r²SCAN and r²SCAN). Each charge's start came from a search of many sites, shapes and spins in r²SCAN and HSE06, on an earlier build. HSE06 relaxed those starts. To find two states that a downhill path joins, one charge's structure is then given the other charge and relaxed. Each method relaxed both states at those spins, and followed each along the line through the minima, with closed shells kept unpolarised. Lower electronic states were searched for at both minima's structures, and not at the other points. The points take a looser SCF tolerance than the default, which moved a test's energy by under 0.2 meV. Where the carrier leaves its orbital on the defect, the difference of the two curves is extended as a straight line. Levels have Kumagai and Oba's correction (Phys. Rev. B 89, 195205), and count from that method's own band edges. The ions beyond the cell are added, as a second vibration that a point charge displaces, to the relaxation energies, Huang–Rhys factors, light, barriers and cross-sections. Cross-sections follow Alkauskas, Yan and Van de Walle (Phys. Rev. B 90, 075202), on each method's anharmonic curves. All take HSE06's electron–phonon coupling with the bands within 26 meV of the edge, uncorrected for the cell's charge, and a point charge's Sommerfeld factor at HSE06's harmonic mean mass. That analysis is by our own code. There is no spin–orbit coupling, dispersion term, vibrational entropy or narrowing of the gap by vibrations.", "lab_check": {"result": "This kind missed most of the marks that were set before it was compared with measurements. Only its levels passed. The figures are HSE06's, mostly for Si, Ge and GaN, and no gate oxide or silicon nitride was checked.", "levels": "Passed in HSE06 and DD-r²SCAN, and missed in the other two. 55 of 57 were found, and missed by 0.13 eV on average (10% of the gap), and by up to 0.67. DD-r²SCAN's missed by 0.13, HISS's by 0.18 and r²SCAN's by 0.28. Differences within a host missed by 0.14 eV, which is 90% of their mean size, though those over 0.2 eV had the right sign in 93% of pairs. The only three in oxides (Ga₂O₃ and ZnO) were all about 0.4 eV too shallow (34 to 71% of their depth). HSE06's gaps of GaN and AlN are 8% too narrow, and the other hybrids' 5 to 16% too wide. Oxides' gaps may be further off.", "relaxation_energies": "Missed. 20 were too large by 0.17 eV on average (53% of the measured mean), as an offset and not a factor, and the other hybrids' were larger still. In GaN about 0.07 eV of that comes from how the measured ones are defined. Changes within a host were good to 28%, and those over 0.1 eV had the right sign in 96% of pairs. Ten phonon energies were 37% too low, largely as they leave out the ions beyond the cell.", "light": "Missed. All 16 energies were too low, by 0.45 eV on average (17%; DD-r²SCAN's missed by 12% and HISS's by 11%) and by up to 1.3 in ZnO, though changes over 0.2 eV within a host all had the right sign. Ten widths in GaN were within 11% on average, but their order was unreliable.", "cross_sections": "Missed badly. 30 of 44 got a value. The 16 that release under three times their relaxation energy were off by a median factor of 10, and by up to 10⁵. The other 14 were off by a median factor of about 6,000, and by up to 10¹⁰ or more, nearly all too low, as were all 7 at attractive centres.", "barriers": "Missed. The cross-sections' own had a value for only 11, which missed by 0.02 eV on average, or as much as their size. Of the 16 classical barriers on the curves, 8 were under 0.1 eV, and the rest were 0.12 to 2.3 eV. So a high barrier or a small cross-section here doesn't show that the real capture is slow."}, "known_error": "A random sample, of 69 levels of 25 defects, was repeated in HSE06 in a cell about twice as large, at one k-point. In gaps over 2 eV the levels moved by 0.3% of the gap on average, the relaxation energies by 1.5% of their mean and the barriers by 5% of theirs. In narrower gaps those were 1.3%, 7% and 27%, the last mostly in a few cases. Cross-sections typically moved under twofold, but at worst by over 10⁵ (in Ge). By the later, fuller set of those repeats, about one in nine distances between the minima, and one in seven Huang–Rhys factors, moved by 10% or more. Searching 26 crossings in all coordinates changed their barriers by about 20% of their mean, and lowered 5 by over 0.1 eV. In a small cell, VASP's HSE06 repeated 172 sums of the two relaxation energies to 0.3% of their mean in the wider gaps, and to 0.5% in the narrower. In one more it ended in another electronic state, and was 55% higher. A barrier that rests on an extended curve is rough. Searching 61 defects again, with three times the random moves, found a lower state at 7 of their 183 stable charges (4%).", "definitions": "Q is the mass-weighted distance along the straight line from the higher charge's minimum (x = 0) to the lower's (x = 1). A charge's relaxation energy is its energy at the other's structure above its own minimum. Its phonon energy is from the cell's curvature along Q about that minimum, and its Huang–Rhys factor counts the phonons in its relaxation. A barrier on the curves is the least classical energy at which the two states meet, with the carrier at its band's edge. Tunnelling or a crossing off the line can make a real activation energy far lower, and a repulsive centre's field adds to it. Marcus's is (released − λ)²/4λ, for the mean relaxation energy λ, where the two are within twofold. A capture is inverted if it releases more than the final charge's relaxation energy. Light's energies are vertical ones, between the level and that band's edge. They're given where they lie in the gap and both charges keep the carrier on the defect, and don't show that it glows. A width is at half height, for a Gaussian. It takes one vibration along the line for all those in the cell, and so is narrower than they would give wherever soft and stiff ones both take part. A cross-section is for direct capture by many phonons alone, into one final structure, and is the coefficient over √(3kT/m), with the density-of-states mass. It leaves out capture through excited or hydrogen-like states, other vibrations, Auger capture and light, so a real one can be far larger. The carrier is taken to be in its band, though many oxides trap holes by themselves. A host's atom between the sites, with an empty site beside it, has sometimes just swung aside by about 1 Å, with its bonds whole. A small v is a vacancy.", "notes_with_values_in_HSE06_unless_they_name_another_method": ["In this host HSE06 traps a hole with no defect, about 0.11 eV from its band's edge. So a defect binds one only by as much as its level is deeper than that."], "band_gap_eV": {"HSE06": 5.72, "DD-r²SCAN": 6.58, "HISS": 6.58, "r²SCAN": 4.59}, "level_above_valence_band_eV": {"HSE06": 5.0, "DD-r²SCAN": 5.4, "HISS": 5.56, "r²SCAN": 4.23}, "distance_between_the_minima_u½Å": {"HSE06": 2.39, "DD-r²SCAN": 2.69, "HISS": 2.67, "r²SCAN": 2.26}, "longest_move_of_an_atom_Å": {"HSE06": 0.25, "DD-r²SCAN": 0.27, "HISS": 0.27, "r²SCAN": 0.23}, "part_of_each_relaxation_energy_from_ions_beyond_the_cell_eV": 0.28, "states": [{"charge": -1, "net_spin_μB": 0, "structure_in_HSE06": "One Ba lies on a 7-fold site of Hf, with 7 O at 2.34 to 2.57 Å. One Ta lies on a 7-fold site of Hf, with 7 O at 1.89 to 2.26 Å. Those two atoms are 3.37 Å apart.", "relaxation_energy_eV": {"HSE06": 0.95, "DD-r²SCAN": 1.01, "HISS": 1.05, "r²SCAN": 0.86}, "phonon_energy_meV": {"HSE06": 32, "DD-r²SCAN": 30, "HISS": 31, "r²SCAN": 31}, "Huang_Rhys_factor": {"HSE06": 24.0, "DD-r²SCAN": 28.0, "HISS": 28.0, "r²SCAN": 22.0}}, {"charge": -2, "net_spin_μB": 1, "structure_in_HSE06": "One Ba lies on a 7-fold site of Hf, with 7 O at 2.35 to 2.58 Å. One Ta lies on a 7-fold site of Hf, with 7 O at 1.94 to 2.34 Å. Those two atoms are 3.35 Å apart.", "relaxation_is_a_rough_one_from_an_extended_curve_in": "r²SCAN", "relaxation_energy_eV": {"HSE06": 0.89, "DD-r²SCAN": 0.98, "HISS": 1.03, "r²SCAN": 0.76}, "phonon_energy_meV": {"HSE06": 31, "DD-r²SCAN": 29, "HISS": 30, "r²SCAN": 29}, "Huang_Rhys_factor": {"HSE06": 23.0, "DD-r²SCAN": 27.0, "HISS": 28.0, "r²SCAN": 19.0}}], "electron_capture": {"reaction": "Ba_Hf–Ta_Hf(-1) + e⁻ → Ba_Hf–Ta_Hf(-2)", "centre": "repulsive", "energy_released_eV": {"HSE06": 0.72, "DD-r²SCAN": 1.18, "HISS": 1.02, "r²SCAN": 0.36}, "barrier_rests_on_an_extended_curve_in": "DD-r²SCAN", "barrier_on_the_curves_eV": {"HSE06": 0.01, "DD-r²SCAN": 0.01, "HISS": 0.0, "r²SCAN": 0.06}, "Marcus's_barrier_eV": {"HSE06": 0.01, "DD-r²SCAN": 0.01, "HISS": 0.0, "r²SCAN": 0.06}, "emitted_light_eV": {"DD-r²SCAN": 0.2}, "absorbed_light_that_frees_the_carrier_eV": {"HSE06": 1.67, "DD-r²SCAN": 2.19, "HISS": 2.07, "r²SCAN": 1.21}, "direct_multiphonon_cross_section_at_300_K_cm²": {"HSE06": 2.5e-16, "DD-r²SCAN": 3.5e-16, "HISS": 4.2e-16, "r²SCAN": 3.9e-17}, "its_range_among_the_hybrids_in_decades": 0.2, "in_HSE06": {"coupling_eV_per_u½Å": 0.049, "coupling_taken_at": "Ba_Hf–Ta_Hf(-2)", "Sommerfeld_factor_at_300_K": 0.009, "coefficient_at_300_K_cm³_per_s": 2.4e-09, "cross_section_cm²": {"150 K": 7.1e-17, "450 K": 4.1e-16}, "its_activation_energy_near_300_K_eV": 0.04}}, "hole_capture": {"reaction": "Ba_Hf–Ta_Hf(-2) + h⁺ → Ba_Hf–Ta_Hf(-1)", "centre": "attractive", "energy_released_eV": {"HSE06": 5.0, "DD-r²SCAN": 5.4, "HISS": 5.56, "r²SCAN": 4.23}, "barrier_on_the_curves_eV": {"HSE06": "over 2.5", "DD-r²SCAN": "over 2.5", "HISS": "over 2.5", "r²SCAN": "over 2.5"}, "Marcus's_barrier_eV": {"HSE06": "over 2.5", "DD-r²SCAN": "over 2.5", "HISS": "over 2.5", "r²SCAN": "over 2.5"}, "emitted_light_eV": {"HSE06": 4.05, "DD-r²SCAN": 4.39, "HISS": 4.5, "r²SCAN": 3.37}, "its_width_at_0_K_eV": {"HSE06": 0.5, "DD-r²SCAN": 0.49, "HISS": 0.51, "r²SCAN": 0.48}, "absorbed_light_that_frees_the_carrier_eV": {"DD-r²SCAN": 6.38}, "doubts_on_the_cross_section": "In HSE06 the capture releases over three times its relaxation energy, where one vibration gives far too little, and other routes usually take over. An attractive centre often captures much faster through its hydrogen-like states.", "direct_multiphonon_cross_section_at_300_K_cm²": {"HSE06": "under 1e-24", "DD-r²SCAN": "under 1e-24", "HISS": "under 1e-24", "r²SCAN": "under 1e-24"}, "in_HSE06": {"coupling_eV_per_u½Å": 0.0064, "coupling_taken_at": "Ba_Hf–Ta_Hf(-1)", "Sommerfeld_factor_at_300_K": 30.0}}, "agreement_between_methods": {"the_level_lies": {"in the gap's upper half": "HSE06, DD-r²SCAN, HISS and r²SCAN"}, "the_lower_barrier_on_the_curves_is": {"the electron's": "HSE06, DD-r²SCAN, HISS and r²SCAN"}, "the_electron's_capture_is": {"not inverted": "HSE06, HISS and r²SCAN", "inverted": "DD-r²SCAN"}, "the_hole's_capture_is": {"inverted": "HSE06, DD-r²SCAN, HISS and r²SCAN"}, "range_of_λ_among_the_hybrids_as_percent_of_its_mean": 12}, "atoms_in_HSE06": {"orbital_that_takes_the_carrier": "By Löwdin's projections at x = 0.5 and one k-point, which can make like atoms differ, it has 65% on Ta1 (mostly d), and 2% on the half of the atoms that is furthest from the defect.", "bonds_and_near_distances_that_change_most_Å_from_-1_to_-2": ["O2–Hf1 3.199 → 3.008", "Hf2–O6 2.564 → 2.391", "Hf3–O1 2.106 → 1.993", "O1–Ta1 1.887 → 1.991", "O6–Ta1 2.246 → 2.345", "O3–Ta1 1.970 → 2.054"], "columns": "atom | place at x = 0, in Å from the defect's middle | move to x = 1, in Å | moments at x = 0 and 1, in μB | Bader charges likewise", "nearest_atoms": ["Ba1 | -1.19 0.15 -1.19 | -0.01 -0.01 0.04 | 0.00 0.01 | 1.55 1.54", "Ta1 | 1.19 -0.15 1.19 | 0.05 0.02 -0.06 | 0.00 0.68 | 3.06 2.65", "O1 | -0.36 0.93 1.11 | -0.07 0.04 0.01 | 0.00 0.03 | -1.27 -1.31", "O2 | 0.84 -0.84 -0.57 | 0.11 0.17 -0.14 | 0.00 0.01 | -1.30 -1.32", "O3 | 0.00 -1.60 1.80 | -0.01 -0.04 -0.02 | 0.00 0.03 | -1.33 -1.36", "O4 | 1.86 1.32 2.51 | -0.04 0.05 0.04 | 0.00 0.02 | -1.39 -1.40", "O5 | 2.24 -1.13 2.74 | 0.03 -0.01 0.00 | 0.00 0.02 | -1.38 -1.40", "O6 | 2.97 -1.17 0.29 | 0.05 -0.12 -0.12 | 0.00 0.02 | -1.38 -1.39", "O7 | 2.23 1.43 -0.05 | 0.04 0.06 -0.01 | 0.00 0.02 | -1.40 -1.40", "O8 | -0.14 2.17 -1.81 | 0.01 -0.02 0.00 | 0.00 0.00 | -1.33 -1.33", "O9 | -2.18 -1.39 -2.73 | 0.00 0.01 0.00 | 0.00 0.00 | -1.39 -1.39", "O10 | -2.59 -1.42 0.21 | -0.03 -0.01 0.01 | 0.00 0.00 | -1.38 -1.39", "O11 | -2.56 1.48 -2.89 | 0.00 -0.01 0.01 | 0.00 0.00 | -1.40 -1.40", "O12 | -2.97 1.53 0.06 | -0.04 0.00 -0.01 | 0.00 0.00 | -1.40 -1.40", "Hf1 | 3.80 0.29 -1.04 | -0.01 -0.01 0.00 | 0.00 0.02 | 2.77 2.77", "Hf2 | 1.64 -2.37 -1.54 | 0.04 0.04 0.03 | 0.00 0.01 | 2.76 2.75", "Hf3 | -1.74 2.45 1.56 | 0.02 -0.03 0.00 | 0.00 0.03 | 2.77 2.73"]}, "curves_in_HSE06": {"columns": "x | Q in u½Å | the cell's energy in eV above its own minimum, of Ba_Hf–Ta_Hf(-1) | of Ba_Hf–Ta_Hf(-2). Brackets mark a point that the curve leaves out, as one charge's electrons are changing their state there or before it, and a dash one that wasn't obtained.", "points": ["-1.83 | -4.37 | 2.617 | –", "-1.37 | -3.27 | 1.415 | –", "-0.92 | -2.19 | 0.612 | –", "-0.45 | -1.09 | 0.146 | (1.117)", "0.00 | 0.00 | 0.000 | 0.609", "0.25 | 0.60 | 0.043 | 0.352", "0.50 | 1.20 | 0.169 | 0.159", "0.75 | 1.79 | 0.377 | 0.041", "1.00 | 2.39 | 0.667 | 0.000", "1.47 | 3.51 | 1.431 | 0.147", "1.94 | 4.64 | 2.501 | 0.612", "2.40 | 5.75 | 3.878 | 1.415", "2.88 | 6.88 | 5.632 | 2.619"]}, "host_crystal": {"primitive_cell_Å": ["5.1136 0.0000 -0.0068", "0.0000 5.1816 0.0000", "-0.8647 0.0000 5.2237"], "supercell_matrix": [[-1, 2, -1], [1, 2, 1], [2, -1, -1]], "nearest_image_Å": 12.4, "means_over_directions_in_r²SCAN": {"optical_permittivity": 4.55, "static_permittivity": 17.6, "mean_longitudinal_optical_phonon_meV": 83}, "masses_of_one_band_and_valley_in_HSE06": {"electron": {"density_of_states": 1.6, "harmonic_mean": 1.3}, "hole": {"density_of_states": 3.1, "harmonic_mean": 2.7}}}, "run_times": ["HSE06 relaxation and search for lower electronic states in our DFT code, 3 runs (144 atoms): 32 to 44 s each on one H100.", "HSE06 in our DFT code: both charges' relaxations, the points of both curves, and the searches for lower electronic states (144 atoms): 314 s on one H100.", "HSE06 relaxation of the perfect supercell, and band edges in the primitive cell, in our DFT code (144 atoms): 19 s on one H200.", "HSE06 electron–phonon couplings with the band edges in our DFT code (144 atoms): 169 s on one H100.", "DD-r²SCAN in our DFT code: both charges' relaxations, the points of both curves, and the searches for lower electronic states (144 atoms): 347 s on one H100.", "DD-r²SCAN relaxation of the perfect supercell, and band edges in the primitive cell, in our DFT code (144 atoms): 17 s on one H200.", "HISS in our DFT code: both charges' relaxations, the points of both curves, and the searches for lower electronic states (144 atoms): 421 s on one H100.", "HISS relaxation of the perfect supercell, and band edges in the primitive cell, in our DFT code (144 atoms): 49 s on one H200.", "r²SCAN in our DFT code: both charges' relaxations, the points of both curves, and the searches for lower electronic states (144 atoms): 1,127 s on 32 vCPUs (AMD EPYC 9755).", "r²SCAN relaxation of the perfect supercell, and band edges in the primitive cell, in our DFT code (144 atoms): 20 s on 32 vCPUs (AMD EPYC)."]}